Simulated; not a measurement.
{"formula": "Li3V2(HPO4)2(PO4)2", "space_group": "P1", "property": "magnetic ground state among collinear orders", "method": {"name": "r²SCAN+U (U = 1 eV on V)", "program": "dft", "known_error": "On oxides and halides with a U in our tests, it told rightly whether a magnet has a net moment or is an antiferromagnet in 158 of 184, missed measured ordered moments by 0.3 μB on average, and gave an order to 10 of 11 that really have none. Its competing phases and elements may have used any of our builds. Put on one zero, their energies agreed within 0.13 meV per atom in nine of ten, but about one magnetic run in fifty ended in another state."}, "notes": ["The moments are spins alone, and a site's is that within a sphere whose radius is about 0.4 of its atom's shortest bond.", "A label such as V1 counts that element's sites, in the structure's order.", "In our tests on oxides, the gap in r²SCAN with a U missed measured ones by 0.5 eV on average, and was about as often too wide as too narrow."], "caution": "Some of these results are doubtful; see the notes after them.", "values": {"magnetic_order": "ferromagnetic", "kind_of_order_is_decided_in_this_method": false, "net_moment_μB_per_formula_unit": 3.0, "magnetisation_T": 0.13, "site_moments_μB": {"V1": 0.82, "V2": 1.53, "O11": -0.05}, "list_of_orders": [{"order": "parallel spins", "energy_meV_per_magnetic_atom": 0}, {"order": "spins opposed in all of the V1–V1 pairs at 4.81 Å, none of the V1–V2 pairs at 5.48 Å, none at 5.63 Å and all at 6.31 Å", "energy_meV_per_magnetic_atom": 0.8}, {"order": "spins opposed in none of the V1–V1 pairs at 4.81 Å, all of the V1–V2 pairs at 5.48 Å, half at 5.63 Å and all at 6.31 Å", "energy_meV_per_magnetic_atom": 1.4}]}, "structure": {"cell": {"a": 4.814, "b": 7.457, "c": 7.943, "alpha": 89.33, "beta": 89.4, "gamma": 75.53}, "sites": [["Li", "1a", 0, 0, 0], ["Li", "1a", 0.2163, 0.6866, 0.2598], ["Li", "1a", 0.5094, 0.4901, 0.7627], ["V", "1a", 0.1022, 0.8538, 0.6323], ["V", "1a", 0.6168, 0.3423, 0.1341], ["H", "1a", 0.0691, 0.3625, 0.6205], ["H", "1a", 0.584, 0.8589, 0.1453], ["P", "1a", 0.2477, 0.0837, 0.2904], ["P", "1a", 0.483, 0.1105, 0.783], ["P", "1a", 0.7372, 0.5879, 0.4788], ["P", "1a", 0.984, 0.6109, 0.9771], ["O", "1a", 0.0978, 0.6561, 0.8032], ["O", "1a", 0.1547, 0.0269, 0.4629], ["O", "1a", 0.2361, 0.5005, 0.0831], ["O", "1a", 0.2686, 0.9866, 0.805], ["O", "1a", 0.3578, 0.2877, 0.6895], ["O", "1a", 0.3765, 0.8964, 0.195], ["O", "1a", 0.4593, 0.2016, 0.3049], ["O", "1a", 0.4793, 0.6959, 0.5856], ["O", "1a", 0.6024, 0.1478, 0.9523], ["O", "1a", 0.6312, 0.5401, 0.3111], ["O", "1a", 0.7476, 0.9852, 0.684], ["O", "1a", 0.7647, 0.4943, 0.9554], ["O", "1a", 0.865, 0.7909, 0.0723], ["O", "1a", 0.8585, 0.4103, 0.5846], ["O", "1a", 0.9589, 0.7045, 0.4579], ["O", "1a", 0.9933, 0.1776, 0.18]], "relaxed_in": "r²SCAN+U (U = 1 eV on V)", "starting_structure": "a calculated one from the Materials Project"}, "ground_state": {"method": "r²SCAN+U", "program": "dft", "energy_above_hull_meV_per_atom": 21}, "notes_on_the_results": {"notes": ["By their coarse meshes of k-points, the list's energies can be several meV off.", "The magnetic order is undecided, since the lowest states are too close to rank with confidence. One of them has opposed spins and no net moment, and the values are for another.", "This is the lowest state found from 17 collinear starts. The list's distances and energies, per V, are from rougher runs with fewer k-points, on the structure relaxed from parallel spins. With the full k-points, and relaxed only where that promised a gain, the best other state lies 0.8 meV per V higher. The gap depends on the order: in r²SCAN+U and on the same k-points, another state, with opposed spins and no net moment, has a gap that is 0.15 eV wider. The list leaves out further states, from +1.7 up.", "The electrons with a U may settle in several states, and this is the lowest that a search found in this cell."]}}